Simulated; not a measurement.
{"formula": "K2Th(AsO4)2", "space_group": "P2_1/c", "property": "elastic stiffness", "method": {"name": "r²SCAN, from the stresses under strains of about 1% with the atoms relaxed, at 0 K", "program": "dft", "known_error": "In our tests of r²SCAN on semiconductors and insulators without moments, the bulk modulus was typically 6% from the measured one (167 crystals), and the shear modulus 4%, mostly too high (57)."}, "notes": ["The constants are the independent ones, in Voigt's notation, with x along a and y in the plane of a and b.", "The first three moduli are a polycrystal's, as Hill's means of Reuss's and Voigt's bounds, and they give the sound speeds and the Debye temperature. The hydrostatic bulk modulus is a single crystal's, in the limit of zero pressure. The minimum conductivity is Cahill's estimate of what vibrations alone would carry in the same solid fully disordered, at high temperature, and isn't the crystal's.", "An elastically stable crystal can still have unstable vibrations.", "The values leave out spin–orbit coupling.", "The remaining notes are on the crystal's structure and ground state.", "The gap in r²SCAN is typically 20 to 30% too narrow, by our tests."], "structure": {"cell": {"a": 7.777, "b": 11.412, "c": 9.948, "beta": 116.39}, "sites": [["K", "4e", 0.1443, 0.1258, 0.0433], ["K", "4e", 0.3348, 0.1201, 0.4535], ["Th", "4e", 0.2559, 0.6364, 0.2805], ["As", "4e", 0.0639, 0.6387, 0.8538], ["As", "4e", 0.4664, 0.6324, 0.6409], ["O", "4e", 0.027, 0.0151, 0.7445], ["O", "4e", 0.0413, 0.2403, 0.2492], ["O", "4e", 0.0497, 0.6413, 0.0182], ["O", "4e", 0.2328, 0.6057, 0.5241], ["O", "4e", 0.292, 0.6568, 0.8792], ["O", "4e", 0.4261, 0.022, 0.7362], ["O", "4e", 0.4437, 0.139, 0.9863], ["O", "4e", 0.497, 0.7386, 0.2318]], "relaxed_in": "r²SCAN", "starting_structure": "a measured one from the Crystallography Open Database"}, "values": {"bulk_modulus_GPa": 49.3, "shear_modulus_GPa": 30.2, "young_modulus_GPa": 75.2, "poisson_ratio": 0.25, "elastically_stable": true, "elastic_constants_GPa": {"C11": 81.0, "C12": 39.5, "C13": 22.5, "C22": 124, "C23": 20.1, "C33": 86.8, "C44": 23.2, "C55": 23.4, "C66": 41.8, "C15": 8.0, "C25": 3.0, "C35": 0.1, "C46": 2.1}, "density_g_per_cm3": 4.94, "hydrostatic_bulk_modulus_GPa": 47.9, "bulk_modulus_bounds_GPa": [47.9, 50.6], "shear_modulus_bounds_GPa": [28.8, 31.6], "universal_anisotropy_index": 0.55, "bulk_over_shear_modulus": 1.63, "young_moduli_along_x_y_z_GPa": [63.1, 103, 79.6], "linear_compressibilities_along_x_y_z_per_TPa": [8.33, 4.15, 8.41], "longitudinal_sound_speed_km_per_s": 4.26, "transverse_sound_speed_km_per_s": 2.47, "mean_sound_speed_km_per_s": 2.74, "debye_temperature_K": 330, "minimum_lattice_thermal_conductivity_W_per_m_K": 0.83}, "ground_state": {"method": "r²SCAN", "program": "dft", "energy_above_hull_meV_per_atom": 0, "magnetic_order": "none"}, "run_times": {"this_property": ["r²SCAN relaxation in a fixed cell for the elastic constants, 9 runs (52 atoms, 24 k-points): from 51 s to 1.7 min (both of those: 6 steps) on 16 vCPUs, summing to 11 min."]}}